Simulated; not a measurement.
{"material": "amorphous In₅₈Sn₂₆W₁₆ oxide", "nominal_atomic_percent": {"In": 20.21, "O": 65.16, "Sn": 9.06, "W": 5.57}, "how_its_cells_were_made": "The learned potential PET-MAD-S 1.6 cooled 6 melts of about 99 atoms (starting temperature 3300 to 4100 K) at 73 to 90 K/ps, with its pressure corrected to DFT's, to 45% of their starting temperature, and then to 300 K in a few ps. VASP, in r²SCAN+rVV10 without spin, then relaxed each glass's atoms and volume at 0 K. Springs kept the hot anions from pairing. So fast a quench leaves more disorder than a real glass has, and the composition may really crystallise or unmix.", "cell": "Number 1 of 6. One cell's values scatter about the glass's.", "atoms_in_the_cell": {"In": 20, "O": 66, "Sn": 9, "W": 6}, "structure": {"method": "A learned potential's quench, last relaxed in r²SCAN+rVV10 by our DFT code.", "cubic_cell_side_angstrom": 10.969, "positions_angstrom": {"In": [[0.86, 4.15, 0.55], [5.38, 7.08, 6.26], [8.27, 10.71, 3.41], [6.77, 5.27, 3.13], [8.95, 8.41, 9.14], [0.49, 0.88, 3.29], [8.94, 2.85, 2.54], [3.82, 5.46, 9.11], [2.84, 1.45, 5.91], [5.24, 8.85, 9.27], [2.83, 6.68, 3.62], [6.75, 10.73, 0.62], [5.67, 2.03, 3.2], [8.21, 7.93, 1.31], [3.17, 0.27, 0.5], [10.54, 10.84, 10.87], [8.01, 0.23, 8.37], [10.87, 10.62, 6.94], [5.44, 2.21, 8.68], [0.37, 7.17, 7.1]], "O": [[7.17, 1.47, 9.99], [5.63, 6.66, 9.26], [6.59, 6.28, 1.2], [0.17, 2.95, 2.22], [2.95, 7.91, 1.77], [5.62, 8.41, 0.47], [1.06, 5.73, 2.74], [9.26, 3.57, 6.42], [1.66, 0.87, 7.56], [9.22, 2.15, 8.67], [10.95, 4.32, 4.45], [5.44, 3.89, 2.19], [3.32, 8.04, 10.12], [10.1, 5.74, 7.95], [10.24, 3.84, 10.22], [5.38, 4.01, 9.96], [4.32, 5.44, 7.13], [1.11, 6.25, 0.19], [3.64, 2.78, 7.45], [6.51, 3.01, 6.88], [1.34, 8.26, 3.94], [2.05, 10.65, 2.24], [1.77, 2.25, 4.29], [7.19, 9.31, 8.65], [10.36, 10.48, 2.13], [9.99, 10.49, 8.86], [2.8, 4.74, 4.57], [5.76, 5.41, 4.95], [4.33, 1.6, 1.62], [1.06, 10.86, 5.12], [8.9, 0.6, 6.54], [4.9, 6.78, 2.92], [8.92, 4.92, 2.42], [8.64, 9.71, 0.02], [8.48, 6.86, 10.44], [1.37, 8.96, 6.98], [1.98, 6.5, 8.53], [9.53, 8.53, 7.03], [3.56, 7.68, 5.24], [1.32, 1.1, 10.55], [5.97, 0.48, 7.65], [0.63, 3.41, 7.99], [7.14, 9.42, 2.28], [3.86, 10.67, 5.29], [7.37, 3.24, 4.05], [3.82, 1.84, 10.01], [9.46, 1.46, 4.04], [4.95, 10.56, 10.52], [6.67, 8.76, 5.28], [7.32, 1.23, 2.08], [8.09, 4.27, 9.01], [9.13, 9.39, 4.69], [0.98, 9.12, 0.14], [0.04, 7.96, 9.12], [2.46, 3.95, 10.1], [8.18, 6.87, 3.95], [9.45, 1.67, 0.58], [4.42, 2.43, 4.85], [3.99, 5.66, 0.39], [4.75, 8.88, 7.25], [2.52, 3.81, 1.91], [6.7, 0.63, 4.79], [10.23, 6.84, 5.33], [10.18, 7.67, 2.13], [7.66, 3.82, 0.46], [7.49, 6.91, 6.72]], "Sn": [[6.98, 5.53, 10.25], [4.19, 3.43, 0.68], [2.39, 9.29, 5.34], [10.13, 6.1, 3.46], [2.1, 2.24, 8.96], [0.83, 8.98, 2.16], [4.93, 3.94, 6.0], [5.69, 10.3, 6.08], [7.99, 2.15, 5.63]], "W": [[4.57, 7.19, 1.19], [1.51, 3.92, 3.59], [8.61, 2.73, 10.37], [1.54, 7.54, 10.06], [9.89, 3.99, 8.05], [8.47, 7.9, 5.55]]}}, "density": {"method": "The volume that VASP's r²SCAN+rVV10 gave after the learned potential's quench.", "known_error": "It was 4% from the measured density (root mean square) in 45 oxide glasses and dense films.", "g_per_cm3": 6.95}, "thermal_conductivity": {"method": "Calculated by the harmonic theory of Allen and Feldman, in r²SCAN+rVV10 without spin, by our plane-wave PAW DFT code. That relaxed the cell's atoms again at its volume, to 0.003 eV/Å, and found its force constants by perturbation theory, at 500 eV and Γ. They were interpolated to 4×4×4 wavevectors, with the long-ranged forces of the Born charges. A mode's diffusivity sums its couplings to the others by the heat flux, and we gave that sum's delta function a Gaussian's standard deviation of 1 meV, which is four spacings of the lower half of the modes. The modes have Bose–Einstein statistics, and the structure is frozen at every temperature. Anharmonicity, the long free paths of sound waves, any electrons' heat and a film's interfaces are left out.", "known_error": "It usually reads low, and it failed its check on films. For about 55 bulk oxide glasses at room temperature, it gave a median 0.8 of the measured value, and 0.65 to 1.1 for eight in ten. About a quarter of those were measured as diffusivities, which we multiplied by our own heat capacities. For 19 oxide and nitride films the median was 0.8 too, but that range was 0.5 to 1.6, and it predicted the changes between one laboratory's films no better than assuming none. In–Zn and In–Ga–Zn oxides read 0.45 to 0.75, and no oxide of Hf or Zr could be checked. Other temperatures are nearly unchecked, and the cold values can be much lower still, as Si₃N₄'s was at 100 K.", "at_300_k_w_per_m_k": 0.739, "along_x_y_and_z_at_300_k_w_per_m_k": [0.733, 0.745, 0.737], "by_temperature_w_per_m_k": {"100 K": 0.408, "150 K": 0.538, "200 K": 0.63, "250 K": 0.694, "300 K": 0.739, "400 K": 0.794, "500 K": 0.824, "600 K": 0.842}}, "dielectric_response": {"method": "Perturbation theory in r²SCAN+rVV10 by our DFT code, on a shifted 2×2×2 mesh, with the ions' part from the harmonic modes at Γ. One soft mode can dominate that part in a cell.", "known_error": "These weren't themselves checked against measurements. In 356 oxide cells both constants were a median 2% above those of a method in VASP, whose static constant erred by about 25% against measured oxides. That one was 1.6 to 1.8 times too high for five of nine films with much La or Zr, and only 0.4 to 0.6 of the four highest measured constants, those of Nb₂O₅, SrTa₂O₆, LaLuO₃ and a bismuth borate.", "electronic_dielectric_constant": 4.43, "static_dielectric_constant": 16.2, "mean_born_charges_e": {"In": 3.46, "O": -2.14, "Sn": 4.2, "W": 5.76}}, "run_times": ["r²SCAN+rVV10 relaxation, perturbation theory with a field and Allen–Feldman sums in our DFT code (101 atoms): 1,179 s on 16 vCPUs (AMD EPYC)."]}